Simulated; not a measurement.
{"material": "amorphous Sb₂₀Ge₁₁Se₅₁.₁S₁₇.₉", "family": "chalcogenide glasses", "design": {"Ge": 11, "As": 0, "Sb": 20, "Si": 0, "Ga": 0, "chalcogens": {"Se": 74, "S": 26}}, "nominal_atomic_percent": {"Sb": 20, "Ge": 11, "Se": 51.06, "S": 17.94}, "method": "Two learned potentials were used, both NEPs fitted to r²SCAN-D3. The second is the first, fitted further with 1,739 structures of Sb with S, Se or Te. The first cooled 16 melts of about 400 atoms from 1400 K at 0.5 K/ps in LAMMPS. The second cooled 16 melts of about 400 atoms from 1400 K at 0.5 K/ps in LAMMPS. The melts were cooled under 0.1 GPa, which was then released. The density and the number density are the first potential's, at 300 K, over the 16 of its glasses that stayed amorphous. The neighbours are the second's, at 300 K, over the 16 of its own that stayed amorphous, and its density is given apart, as that hasn't been compared with measurements. The mean coordination counts an atom's neighbours, which lie within 1.18 times the sum of the covalent radii. The neighbours are counted in the same way. The rest are means over small cells of about 80 atoms, which the second potential quenched faster, at its own density. r²SCAN-D3 in the DFT code relaxed the atoms without spin, with the volume held, and HSE06 was run on the result. A gap lies between a cell's highest filled and lowest empty levels at Γ. The gap without tail states leaves about four orbitals per hundred atoms out of each band. The formation energy is from the elements' crystals, with no correction. The quench is many orders of magnitude faster than any real melt's, and the glass has no hydrogen or pores, so a deposited film may be denser or lighter. This composition may crystallise or unmix when it is really melted. The potentials' structures are approximate, which can leave the gaps a little too narrow, and the second's haven't been compared with measurements.", "check_against_measurements": {"summary": "This method's density was compared with 44 bulk chalcogenide glasses. It was 5% low on average and 12% low at worst, and a change between any two was off by 4.4% (root mean square). Between like glasses of one series it did no better than keeping the volume of an atom constant. The error follows the composition, for a reason that is unchecked. Ge–As–Se glasses with at most 25% Ge and at least 60% Se were 6 to 10% too light and GeS₂ 12%, while selenides with 33 to 40% Ge were within 2%, glasses with Ga within about 3%, and tellurides 0 to 5% too light. The number density is the same quantity over the known mean mass, so it has the same errors. No deposited film was compared, and nor was any gap, formation energy or coordination number.", "properties": {"density": {"bar": "met", "least_change_taken_as_resolved": "13%"}, "number density": {"bar": "met", "least_change_taken_as_resolved": "13%"}}}, "density_g_per_cm3": {"mean": 4.347, "standard_error": 0.007}, "atoms_per_nm3": {"mean": 33.387, "standard_error": 0.051}, "mean_coordination": {"mean": 2.46, "standard_error": 0.004}, "formation_energy_ev_per_atom": {"mean": -0.158, "standard_error": 0.005}, "r2scan_gap_ev": null, "r2scan_gap_without_tail_states_ev": {"mean": 1.82, "standard_error": 0.02}, "hse06_gap_ev": null, "hse06_gap_without_tail_states_ev": {"mean": 2.354, "standard_error": 0.023}, "each_glass_density_g_per_cm3": [4.332, 4.349, 4.318, 4.359, 4.32, 4.335, 4.369, 4.362, 4.327, 4.316, 4.328, 4.32, 4.371, 4.349, 4.405, 4.401], "neighbours": {"Ge": {"Ge": {"number": 0.011, "distance_angstrom": 2.727}, "Sb": {"number": 0.001, "distance_angstrom": 3.051}, "S": {"number": 1.551, "distance_angstrom": 2.244}, "Se": {"number": 2.445, "distance_angstrom": 2.387}}, "Sb": {"Ge": {"number": 0.001, "distance_angstrom": 3.051}, "S": {"number": 0.715, "distance_angstrom": 2.496}, "Se": {"number": 2.384, "distance_angstrom": 2.656}}, "S": {"Ge": {"number": 0.951, "distance_angstrom": 2.244}, "Sb": {"number": 0.797, "distance_angstrom": 2.496}, "S": {"number": 0.023, "distance_angstrom": 2.056}, "Se": {"number": 0.23, "distance_angstrom": 2.221}}, "Se": {"Ge": {"number": 0.527, "distance_angstrom": 2.387}, "Sb": {"number": 0.934, "distance_angstrom": 2.656}, "S": {"number": 0.081, "distance_angstrom": 2.221}, "Se": {"number": 0.496, "distance_angstrom": 2.364}}}, "small_cells": {"asked": 6, "relaxed": 6, "with_hse06": 6, "whose_relaxation_ended_early": 0, "with_crystalline_order": 0}, "second_potentials_density_g_per_cm3": {"mean": 4.213, "standard_error": 0.009}, "notes_on_the_results": {"why_null": "Values of r2scan_gap_ev and hse06_gap_ev that aren't known to be sound are left out."}, "run_times": ["the first learned potential's quench at 0.5 K/ps in LAMMPS, 4 melts to a run, 4 runs (399 to 401 atoms): 4,835 to 5,398 s each on 4 vCPUs (Intel Xeon).", "the second learned potential's quench at 0.5 K/ps in LAMMPS, 16 melts to a run: 5,104 s on 16 vCPUs (Intel Xeon).", "the second learned potential's quench of small cells in LAMMPS, 6 cells to a run: 154 s on 8 vCPUs (AMD EPYC).", "r²SCAN-D3 relaxation of the atoms in the DFT code, 6 cells to a run: 513 s on 16 vCPUs (Intel Xeon).", "HSE06 single point, 6 cells to a run: 506 s on 16 vCPUs (Intel Xeon).", "r²SCAN-D3 single point, 6 cells to a run: 155 s on 16 vCPUs (AMD EPYC)."]}